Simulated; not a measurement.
{"formula": "InAl3P4", "space_group": "P-43m", "property": "a dopant's or impurity's charge states, levels and formation energy", "of": {"defect": "Sn on In's site"}, "series": ["Guests on In's site in InAl3P4 (P-43m)", "Sn on In's site in different crystals"], "results": {"r²SCAN": {"method": {"name": "r²SCAN supercell at one k-point, searched from several starting structures in PBEsol, corrected for its size, and set against HSE06's band edges, with the energies of the states that are stable or nearly so from a larger supercell of 96 atoms", "program": "VASP 6.6.1 for the supercells and the alignment of the band edges, and our DFT code for the host's permittivities, gap in HSE06 and competing phases, with our own scripts for the search, the relaxations and the size correction", "known_error": "As it's run here, 16 levels of single donors were 0.12 eV from measured ones on average, or 39% of their mean depth. It gave no value for 4 more, which may be the harder ones. The tests of the method as it's run here weren't blind: the calculation, and our rules for which values count, were refined after results on those cases had been seen, though nothing was fitted to them. With earlier builds and no larger supercell, a blind test missed our pass mark on 20 donors, whose depths were 0.15 eV from measured ones on average (75% of the mean depth). Formation energies were checked only for 8 interstitial 3d metals in Si, and were 0.43 eV (16%) from measured ones on average, and mostly too low.", "formation_energies": "They are VASP's, all lowered by 0.01 eV, which is our DFT code's difference from it on single points at a charge of +1, each with its own elements. That is because VASP's PAW files here are lighter."}, "values": {"host_band_gap_in_HSE06_eV": 2.4, "stable_charges": [1, 0], "further_charges_may_be_stable": true, "transition_levels": [{"charges": "+1/0", "above_valence_band_eV": null, "below_conduction_band_eV": null}], "formation_energy_with_fermi_level_at_valence_band_top_eV": {"+1": -1.24, "0": null, "-1": 3.76}, "formation_energy_with_fermi_level_in_mid_gap_eV": -0.04, "growth_for_these_energies": {"favours_the_defect": "most", "chemical_potentials_from_elements_at_0_K_eV": {"Sn": 0.0, "In": -0.65}, "in_equilibrium_with": ["the phases into which the crystal would decompose, in its place", "solid SnP from our own calculations", "solid InP from the Materials Project"]}, "unpaired_electrons": {"+1": 0, "0": 1}}, "bader_charges": {"method": "Bader's partition of r²SCAN's density in our DFT code, on VASP's structures and spins, in units of e. They are usually much smaller than formal charges.", "by_the_cell's_charge": {"+1": {"guest": 1.07, "atom_that_it_replaces": 0.95, "nearest_neighbours": [{"element": "P", "count": 4, "mean_charge": -1.76, "in_the_perfect_crystal": -1.89}]}}}, "second_code": {"method": "Our DFT code repeated the stable states in r²SCAN as single points on VASP's structures and spins, with its own PAW files and its own energies of the elements. It then searched each for a lower electronic state, with the spin free and the atoms held. The structures, the band edges, any change in a larger supercell and any hydrogen-like estimate are taken from the first calculation, so those aren't checked. For a localised carrier only the closed shell at its structure was repeated, since its energy is taken from that.", "formation_energy_from_the_elements_in_mid_gap": {"VASP_eV": 0.62, "dft_eV": 0.61, "difference_as_percent": -1.1}, "search_by_charge": {"+1": "It found no state more than 0.05 eV lower."}}}, "HSE06": {"method": {"name": "HSE06 supercell at one k-point, with the atoms relaxed from where r²SCAN left them after a search in PBEsol, and corrected for its size, with r²SCAN's changes of energy in a larger supercell of 96 atoms", "program": "Our DFT code, after the semilocal runs in VASP 6.6.1, with our own scripts for the search, the relaxations and the size correction", "known_error": "As it's run here, 19 levels of single donors were 0.10 eV from measured ones on average, or 32% of their mean depth. It gave no value for 1 more, which may be the harder ones. The tests of the method as it's run here weren't blind: the calculation, and our rules for which values count, were refined after results on those cases had been seen, though nothing was fitted to them. With an earlier build of VASP, no larger supercell and the atoms held, a blind test missed our pass mark on 20 donors, whose depths were 0.13 eV from measured ones on average (59% of the mean depth)."}, "values": {"host_band_gap_eV": 2.4, "stable_charges": [1, 0], "further_charges_may_be_stable": true, "transition_levels": [{"charges": "+1/0", "rests_on": "a hydrogen-like model with r²SCAN's band mass", "above_valence_band_eV": 2.32, "below_conduction_band_eV": 0.08, "kind": "shallow donor"}]}}, "DD-RSH-CAM": {"method": {"name": "DD-RSH-CAM supercell at one k-point, with the atoms relaxed from where r²SCAN left them after a search in PBEsol, and corrected for its size, with r²SCAN's changes of energy in a larger supercell of 96 atoms", "program": "Our DFT code, after the semilocal runs in VASP 6.6.1, with our own scripts for the search, the relaxations and the size correction", "known_error": "As it's run here, 20 levels of single donors were 0.15 eV from measured ones on average, or 50% of their mean depth, and mostly too deep. The tests of the method as it's run here weren't blind: the calculation, and our rules for which values count, were refined after results on those cases had been seen, though nothing was fitted to them. With an earlier build of VASP, no larger supercell and the atoms held, a blind test missed our pass mark on 17 donors, whose depths were 0.19 eV from measured ones on average (79% of the mean depth)."}, "values": {"stable_charges": null, "transition_levels": null}}}, "agreement": "The functionals r²SCAN and HSE06 agree that this defect can turn positive (a donor level), and that it is stable at a charge of +1 and 0. A level counts here however deep it is, and needn't dope the crystal. Further charges may be stable in each. The defect has no settled list of charges in DD-RSH-CAM. No level has a value in two of them. Levels that aren't settled in r²SCAN and DD-RSH-CAM are left out of this comparison, and may differ more. These results aren't independent: the hybrids start from r²SCAN's structures and spins, or from each other's, and try no other charge, and r²SCAN takes HSE06's band edges.", "formation_energy_from_the_elements_in_mid_gap": {"about": "The guest comes from its element at 0 K, and any atom that it replaces returns to its own, so no compound limits their chemical potentials. The Fermi level is in the middle of HSE06's gap, and each method has its own lowest charge there. The elements have r²SCAN's structures and magnetic orders in each method, but for weak moments and moves worth under 0.05 eV, and any change that r²SCAN found in a larger supercell is added in each. Unless it's noted otherwise, the r²SCAN and rev-vdW-DF2 values are VASP's, shifted by our DFT code's difference from it on single points in r²SCAN. The HSE06 value comes from the same code and supercells as its levels, with no dispersion forces. The rev-vdW-DF2 value comes from single points in VASP on r²SCAN's structures and spins, at each charge within 0.5 eV of the lowest in r²SCAN. HSE06's and rev-vdW-DF2's formation energies haven't been checked against measurements.", "r²SCAN": {"program": "VASP, shifted towards our DFT code", "charge": 1, "energy_eV": 0.61}, "HSE06": {"program": "our DFT code", "charge": 1, "energy_eV": 0.55, "by_charge_with_fermi_level_at_valence_band_top_eV": {"+1": -0.65}}, "rev-vdW-DF2": {"program": "VASP, shifted towards our DFT code", "charge": 1, "energy_eV": 0.42}, "agreement": {"on_the_sign": "they agree", "spread_eV": 0.19, "spread_as_percent_of_the_mean_size": 36}}, "explaining_quantities": {"about": "These are for the first supercell, and the charges that came out stable, except those whose energy is only an estimate. Each functional relaxes from the last one's structure, and stops once it's predicted to gain under 8 meV more (16 in r²SCAN, after its first step), so distances may be a few hundredths of an Å off its own minimum, or still the last one's. One k-point can split bonds that should be equal, by as much as 6% for a soft centre in a narrow gap, and so a splitting of that size doesn't show a real distortion. A guest's move off its site may be false too. Orbitals are Kohn–Sham ones at the supercell's one k-point, which misses the band edges, and count from that functional's own valence-band top with no correction for the cell's charge, so they aren't transition levels. The nearest atoms needn't all be bonded.", "host_band_edges_on_r²SCAN's_structure_with_the_mean_potentials_aligned": {"r²SCAN": {"valence_band_top_eV": 0.0, "conduction_band_bottom_eV": 2.06}, "HSE06": {"valence_band_top_eV": -0.28, "conduction_band_bottom_eV": 2.12}}, "host_static_permittivity_in_r²SCAN_principal_values": [10.2, 10.2, 10.2], "r²SCAN": {"moments_and_shares": "within VASP's atomic spheres", "nearest_atoms_of_the_replaced_atom_Å": {"P": [2.52, 2.52, 2.52, 2.52]}, "by_charge": {"+1": {"no_atom_moved_in_this_functional": true, "nearest_atoms_Å": {"P": [2.5, 2.5, 2.5, 2.5]}, "guest_off_its_site_Å": 0.0, "largest_move_of_a_host_atom_Å": 0.03, "the_cell's_moment_μB": 0, "highest_filled_orbital": {"eV": -0.49, "percent_on_the_guest": 0}, "lowest_empty_orbital": {"eV": 2.24, "percent_on_the_guest": 23}}, "0": {"is_settled": false, "nearest_atoms_Å": {"P": [2.58, 2.58, 2.58, 2.58]}, "guest_off_its_site_Å": 0.01, "largest_move_of_a_host_atom_Å": 0.08, "percent_of_the_trapped_carrier_on_the_guest": 34}}}, "HSE06": {"moments_and_shares": "Hirshfeld's and Voronoi's, in our DFT code", "nearest_atoms_of_the_replaced_atom_Å": {"P": [2.52, 2.52, 2.52, 2.52]}, "by_charge": {"+1": {"nearest_atoms_Å": {"P": [2.51, 2.51, 2.51, 2.51]}, "guest_off_its_site_Å": 0.01, "largest_move_of_a_host_atom_Å": 0.04, "the_cell's_moment_μB": 0, "highest_filled_orbital": {"eV": -0.53, "percent_on_the_guest": 0}, "lowest_empty_orbital": {"eV": 2.64, "percent_on_the_guest": 7}}}}, "DD-RSH-CAM": {"moments_and_shares": "Hirshfeld's and Voronoi's, in our DFT code", "nearest_atoms_of_the_replaced_atom_Å": {"P": [2.52, 2.52, 2.52, 2.52]}, "by_charge": {"+1": {"is_settled": false, "no_atom_moved_in_this_functional": true, "nearest_atoms_Å": {"P": [2.5, 2.5, 2.5, 2.5]}, "guest_off_its_site_Å": 0.0, "largest_move_of_a_host_atom_Å": 0.03, "the_cell's_moment_μB": 0, "highest_filled_orbital": {"eV": -0.53, "percent_on_the_guest": 0}, "lowest_empty_orbital": {"eV": 2.81, "percent_on_the_guest": 6}}, "0": {"is_settled": false, "nearest_atoms_Å": {"P": [2.5, 2.5, 2.52, 2.52]}, "guest_off_its_site_Å": 0.04, "largest_move_of_a_host_atom_Å": 0.04, "the_cell's_moment_μB": 1, "moment_on_the_guest_μB": 0.07, "highest_filled_orbital": {"eV": 2.28, "percent_on_the_guest": 6}, "lowest_empty_orbital": {"eV": 2.83, "percent_on_the_guest": 6}}}}}, "structure": {"host": {"relaxed_in": "r²SCAN", "relaxed_by": "our DFT code", "cell": {"a": 5.579}, "sites": [["In", "1a", 0, 0, 0], ["Al", "3c", 0, 0.5, 0.5], ["P", "4e", 0.261, 0.261, 0.261]], "starting_structure": "an ordered model of a disordered alloy, made by putting other elements into a structure from the Materials Project or the Crystallography Open Database and relaxing it with the learned potential PET-OMat"}, "defect_in_r²SCAN": {"supercell_vectors_Å": [[-5.579, -5.579, 5.579], [-5.579, 5.579, 5.579], [-5.579, 0.0, -11.159]], "the_16_nearest_atoms_from_the_guest_by_charge_Å": {"+1": [["P", -1.44, 1.44, -1.44], ["P", 1.45, 1.44, 1.44], ["P", -1.45, -1.44, 1.45], ["P", 1.45, -1.44, -1.44], ["Al", -0.03, -2.79, -2.79], ["Al", 0.03, -2.79, 2.79], ["Al", -2.8, -2.79, -0.03], ["Al", 2.8, -2.79, 0.03], ["Al", 0.02, 2.79, -2.8], ["Al", -0.02, 2.79, 2.8], ["Al", -2.8, -0.03, -2.8], ["Al", -2.8, 2.8, 0.02], ["Al", -2.8, 0.03, 2.8], ["Al", 2.8, 2.8, -0.02], ["Al", 2.8, -0.03, 2.8], ["Al", 2.8, 0.03, -2.8]], "0, not settled": [["P", -1.5, -1.48, 1.49], ["P", -1.5, 1.49, -1.47], ["P", 1.47, 1.5, 1.5], ["P", 1.49, -1.49, -1.49], ["Al", 2.79, 0.01, -2.79], ["Al", -0.01, -2.79, -2.8], ["Al", -0.01, -2.79, 2.8], ["Al", 2.79, 0.01, 2.81], ["Al", 2.79, -2.8, 0.01], ["Al", -2.81, 0.02, 2.8], ["Al", -0.02, 2.81, -2.8], ["Al", 2.79, 2.81, 0.01], ["Al", -2.81, -2.79, 0.0], ["Al", -2.81, 0.01, -2.8], ["Al", -0.01, 2.81, 2.8], ["Al", -2.81, 2.81, 0.01]]}}}, "notes": {"on all the methods": ["Charges from +1 to −1 were calculated, in a supercell of 48 atoms whose images lie 9.7 Å apart. There, at one mean-value k-point, away from Γ, VASP relaxed 26 defect structures with PBEsol, and then, with r²SCAN, the best at each charge that the defect held. A relaxation stops, often at its first step in the second functional, once it is predicted to gain under 4 meV more in the first or 8 meV in the second (16 after its first step), and that gain is counted. One that runs out of steps may have up to 50 meV left. The size correction (after Kumagai and Oba) uses a static permittivity of 10.2. Of the structures in PBEsol, 12 began from random distortions, at charges of +1, 0 and −1. Where PBEsol left other forms near the best there, the lowest few were relaxed in r²SCAN too. Last, two in PBEsol began from the best structure of a nearby charge. That stage, with its finds carried to nearby charges, lowered the first supercell's own state by 0.08 eV at −1.", "Every value leaves out spin–orbit coupling, which in r²SCAN narrows the host's gap by 0.04 eV (2%).", "The host was relaxed with its symmetry kept. On a coarser k-mesh that both codes took, VASP's gap with the supercell's PAW files differs from our DFT code's in HSE06 by +0.001 eV (+0.1%), and in DD-RSH-CAM by +0.004 eV (+0.1%).", "DD-RSH-CAM's share of exact exchange comes from the electronic permittivity in r²SCAN, and wasn't made self-consistent. Fitted to the screening in the random-phase approximation on r²SCAN's bands, its inverse range is 1.23 Å⁻¹.", "The search can still miss a lower structure. In 91 settled defects of a random sample, twelve further random starting structures at each charge that they held lowered the least energy at some Fermi level by over 0.1 eV in 11, in r²SCAN's first supercell. The median of those falls was 0.4 eV (17% of the gap), and the largest 1.9 eV. Counting unstable charges too, 27 of 424 states fell by over 0.1 eV. This record's values include no such further random structures.", "At a charge of −1, the stage with random starts replaced the search's earlier state, for a gain of under 0.5 eV. That earlier state didn't go on to any larger supercell or hybrid, where it could be the lower. ", "To scale any error here, 0.1 eV is 4.2% of this crystal's gap in HSE06. The tests and other runs of ours that the methods' notes cite mostly used earlier builds of the programs."], "on r²SCAN": ["Aligned by the mean electrostatic potential, HSE06's valence-band top lies 0.28 eV below r²SCAN's, and its conduction-band bottom 0.06 eV above r²SCAN's, whose gap is 2.06 eV with the supercell's settings. Unless it is said below, a deep level stays put while those edges move, so its depth changes by that edge's shift.", "With r²SCAN, VASP also relaxed the states that are stable or nearly so in a larger supercell, of 96 atoms whose images lie 13.7 Å apart, and corrected them likewise. That changed their energies by 0.00 eV at +1, −0.04 eV at 0 and −0.08 eV at 0 with the electron trapped. The results include those changes, while the structures and the relaxation that follows a capture are the first cell's. Any other charge takes the change of the nearest one that was repeated without a trapped carrier. Counting from the valence-band top, the first cell alone gave (+1/0) at 2.23 eV. Not all of that is settled.", "It isn't known whether the defect can turn negative.", "At a charge of +1, it has 4 P at 2.50 Å, where In had 4 P at 2.52 Å. At a charge of 0 the defect has the localised electron. 34% of its orbital is on one Sn, with 38% in all on four P nearby. The Sn's 4 bonds to P, of 2.50 Å, lengthen by 0.08 Å.", "At a charge of −1 it or the atoms near it can rearrange, but the best such structure that was found misses being stable by 0.45 eV where it comes nearest: it has 3 P at 2.54 Å, where In had 4 P at 2.52 Å (of which 1 P is now 3.15 Å away), and lies 0.9 Å off the site.", "These energies put the crystal 12 meV per atom above its competing phases of other formulas, which is within the functional's error, so it is taken as level with them, which narrows the chemical potentials' range or fixes them.", "The following capture's numbers are only for information, and aren't settled, since the energy of one of its two charges isn't. At a charge of 0 the defect can capture a hole from the valence-band top, which frees 2.15 eV. The atoms then move, by 1.3 amu^½ Å in mass-weighted distance, and give 0.22 eV to phonons, so the emission peaks at 1.93 eV. Of that relaxation, 0.05 eV is the correction for the cell's size, mostly for the ions' polarisation beyond it. The motion and its forces are only those within the cell. By the forces that set off that motion, the phonons' mean energy is 41 meV, and so the Huang–Rhys factor is 5.4. That makes the band 0.22 eV wide at half its height in the cold, and 0.27 eV at 300 K. The two states' parabolas cross 4.3 eV up, which is the classical barrier to capture without light. Any error in HSE06's gap passes into these energies.", "At a charge of 0 the electron is loosely trapped. In our tests such ones came out up to 1.1 eV deeper than in HSE06, so that charge's energy and levels aren't settled.", "These numbers aren't settled, and are only for information. With the Fermi level at the valence-band top, the formation energy came out at 0.91 eV at a charge of 0. A localised carrier's energy is from an orbital of the distorted cell without it, and moves with its band edge from r²SCAN to HSE06. Counted from the valence-band top, the runs put the level (+1/0) at 2.15 eV.", "With the Fermi level less than 1.24 eV above the valence-band top its energy is below zero, so it would form until it had pushed the Fermi level back.", "HSE06 often makes so wide a gap too narrow, by a few tenths of an eV or, in the widest, by over 2 eV, so levels may lie further from one edge or both than is given, and one just inside the true gap may be missed. The edges' error also passes into the formation energies of charged states, and of those with a shallow or localised carrier.", "The chemical potentials rest on energies at 0 K in r²SCAN, by our DFT code, of the elements, the host and any competing phases, each relaxed within its symmetry and searched for lower magnetic states in small cells. Those phases were picked from lists of known and predicted crystals by earlier calculations and learned potentials' estimates, so one may have been missed. Unmeasured cells that seem to be only the host with a little of the guest weren't counted.", "The formation energy depends only on the difference between the two chemical potentials, and other pairs may give the same.", "Only the nearest neighbours are listed, so longer bonds may be left out."], "on HSE06": ["Our DFT code then relaxed the perfect cell and four of the defect's structures in HSE06, on the same lattice. The perfect cell's atoms moved by up to 0.01 Å, which gained 0.00 eV, and the defect's structures were given the same moves beforehand. The valence-band top and the gap of 2.40 eV are HSE06's by our DFT code for the crystal's own cell, whose atoms were relaxed likewise, but on a k-mesh and with its symmetry kept. That hardly changed the gap.", "At each structure's end our DFT code searched for a lower electronic state, with the net spin free. The atoms were held in that search, so it can miss a state that is lower only once they have moved. For the states that count it found none more than 0.03 eV lower.", "With r²SCAN, VASP also relaxed the states that are stable or nearly so in a larger supercell, of 96 atoms whose images lie 13.7 Å apart, and corrected them likewise. That changed their energies by 0.00 eV at +1 and −0.08 eV at 0. HSE06 wasn't run in that cell, and its energies at those charges are given the same changes. Any other charge takes the change of the nearest one that was repeated without a trapped carrier. Where its own electron is spread and not trapped, that state takes the change of the one without it.", "As the Fermi level rises through the gap, the defect's charge goes from +1 to 0. (+1/0) is shallow: no deeper state of its electron was found, and a hydrogen-like model with a calculated band mass of 0.6 free-electron masses binds it by roughly 0.078 eV. No negative state was found to be stable in the gap (but no starting structure put a second electron into the first one's distortion).", "Counting from the valence-band top, the study from r²SCAN's energies, in the same gap, has (+1/0) at 2.15 eV. That study's energy at a charge of 0 isn't plain r²SCAN's, whose self-interaction tends to spread a carrier. The trapped electron's energy is taken from its orbital, as calculated in the same structure without that carrier. Not all of that study's levels are settled.", "At a charge of +1, it has 4 P at 2.51 Å, where In had 4 P at 2.52 Å.", "At a charge of −1 it can rearrange, but the best such structure that was found misses being stable by 0.22 eV where it comes nearest: it has 3 P at 2.53 Å, where In had 4 P at 2.52 Å (of which 1 P is now 3.19 Å away), and lies 1.0 Å off the site.", "The defect's own relaxation in HSE06 gained 0.00 eV at +1, 0.07 eV at 0 and 0.03 eV at −1.", "A shallow level's depth isn't the hybrid's own, since the model takes the mass and permittivity that the study in r²SCAN used. HSE06 often makes so wide a gap too narrow, by a few tenths of an eV or, in the widest, by over 2 eV, so levels may lie further from one edge or both than is given, and one just inside the true gap may be missed.", "Only the nearest neighbours are listed, so longer bonds may be left out."], "on DD-RSH-CAM": ["Our DFT code then relaxed the perfect cell and four of the defect's structures in DD-RSH-CAM, on the same lattice. The perfect cell's atoms hardly moved. The valence-band top and the gap of 2.55 eV are DD-RSH-CAM's by our DFT code for the crystal's own cell, whose atoms were relaxed likewise, but on a k-mesh and with its symmetry kept. That hardly changed the gap. DD-RSH-CAM's share of exact exchange falls from 100% at short range to 13% at long range, which is the inverse of the crystal's electronic permittivity, and is half way between at 0.4 Å.", "At each structure's end our DFT code searched for a lower electronic state, with the net spin free. The atoms were held in that search, so it can miss a state that is lower only once they have moved. For the states that count it found none more than 0.03 eV lower.", "With r²SCAN, VASP also relaxed the states that are stable or nearly so in a larger supercell, of 96 atoms whose images lie 13.7 Å apart, and corrected them likewise. That changed their energies by 0.00 eV at +1 and −0.08 eV at 0. DD-RSH-CAM wasn't run in that cell, and its energies at those charges are given the same changes. Any other charge takes the change of the nearest one that was repeated without a trapped carrier. Where its own electron is spread and not trapped, that state takes the change of the one without it.", "Its levels in DD-RSH-CAM aren't settled, since at a charge of 0 a carrier has a wide orbital, which in so small a cell gains up to 0.2 eV too much by exchange with itself.", "Counting from the valence-band top, the study from r²SCAN's energies, in HSE06's gap of 2.4 eV, has (+1/0) at 2.15 eV. That puts (+1/0) 0.25 eV below HSE06's conduction-band bottom. That study's energy at a charge of 0 isn't plain r²SCAN's, whose self-interaction tends to spread a carrier. The trapped electron's energy is taken from its orbital, as calculated in the same structure without that carrier. Not all of that study's levels are settled.", "These further numbers aren't settled. By DD-RSH-CAM's own states, at +1, 0 and −1, (+1/0) lies 0.12 eV below the conduction-band bottom. The energy of so spread an electron depends on the cell. At its one k-point, the perfect crystal's lowest empty level lies 0.43 eV above the conduction-band bottom, and the electron gains up to 0.23 eV by exchange with itself."]}, "run_times": ["HSE06 single point, with a search for lower states, in our DFT code (48 atoms): 54 s on 8 vCPUs (AMD EPYC).", "HSE06 relaxation, with a search for lower states, in our DFT code, 5 runs (48 atoms): 34 to 327 s each on 8 vCPUs (AMD EPYC, Intel Xeon).", "HSE06 band edges of the host in our DFT code, 2 runs (8 atoms): 5 to 9 s each on 16 vCPUs (AMD EPYC).", "HSE06 relaxation of the host's own cell in our DFT code (8 atoms): 13 s on 8 vCPUs (AMD EPYC).", "DD-RSH-CAM single point, with a search for lower states, in our DFT code (48 atoms): 67 s on 8 vCPUs (AMD EPYC).", "DD-RSH-CAM relaxation, with a search for lower states, in our DFT code, 5 runs (48 atoms): 33 to 420 s each on 8 vCPUs (AMD EPYC, Intel Xeon).", "DD-RSH-CAM band edges of the host in our DFT code, 2 runs (8 atoms): 6 to 10 s each on 16 vCPUs (AMD EPYC).", "DD-RSH-CAM relaxation of the host's own cell in our DFT code (8 atoms): 36 s on 8 vCPUs (Intel Xeon).", "HSE06 single point of a reference in our DFT code, 2 runs (1 to 2 atoms): 12 to 15 s each on 8 vCPUs (AMD EPYC).", "r²SCAN single point, with a search for lower states, in our DFT code, 3 runs (48 atoms): 22 to 45 s each on 8 vCPUs (AMD EPYC, Intel Xeon).", "r²SCAN single point of a reference in our DFT code, 2 runs (1 to 2 atoms): 4 to 5 s each on 8 vCPUs (AMD EPYC)."]}